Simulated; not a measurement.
{"formula": "Ca2YMg3", "space_group": "P4/mmm", "property": "orbital make-up of the electronic states", "method": {"name": "r²SCAN, with Löwdin's projections of the states", "program": "our DFT code", "known_error": "In our tests on 61 crystals, our DFT code and VASP agreed within 0.05 eV on a centre and 1 point on a share nine times in ten, but another choice of orbitals often changes a share by 10 to 60% of itself, and typically moves a centre by 0.1 eV, or by 0.3 for an early metal's d and 0.7 for a metal's p."}, "notes": ["Our DFT code projects the states on free atoms' orbitals, made orthogonal by Löwdin's method, and our own script averages over energy, so counts and shares are approximate.", "A shell's centre is the mean energy of the middle 80% of its filled states, over all its element's atoms, and its marks are the means around their 10% and 90% points. Its count includes its share of the bonds, so a formally empty shell has one too.", "Energies are from the Fermi level, and states are counted down to −17 eV. A shell may have gaps between its marks, so its centre is a mean and needn't be a level. Weight in a distant band can pull a mark far out, and the centre too.", "Densities of states are of both spins, and are converged to about 5%, except beside narrow peaks and in dips. Those at the Fermi level are averaged over about 0.1 eV, so beside a steep edge they take in its tail.", "The empty d shell of Ca is projected on for the shares, and not for the counts.", "The d shells of Ca and Y are wide enough to take in part of the neighbours' states, so their weight in the filled states and at the Fermi level can be too high."], "caution": "Some of these results are doubtful; see the notes after them.", "structure": {"cell": {"a": 3.886, "c": 11.934}, "sites": [["Ca", "2g", 0, 0, 0.3272], ["Y", "1a", 0, 0, 0], ["Mg", "1d", 0.5, 0.5, 0.5], ["Mg", "2h", 0.5, 0.5, 0.1556]], "relaxed_in": "r²SCAN", "starting_structure": "a calculated one from the Alexandria database"}, "values": {"filled_shells": {"Y 4d": {"electrons_per_atom": 2.6, "centre_eV": -1.01, "lower_mark_eV": -2.6, "upper_mark_eV": -0.2}}, "states_at_the_fermi_level_per_eV_per_atom": 0.76, "mean_states_per_eV_per_atom_in_ranges_from_the_fermi_level": {"−1.5 to 0 eV": 0.69, "−0.3 to 0 eV": 0.92, "0 to 0.3 eV": 0.67, "0 to 1.5 eV": 0.66}, "shares_at_the_fermi_level_percent": {"Ca 3d": 33, "Y 4d": 27, "the rest": 40}, "states_at_the_fermi_level_per_eV_per_atom_of_its_element": {"Ca 3d": 0.76, "Y 4d": 1.22}}, "ground_state": {"method": "r²SCAN", "program": "our DFT code", "energy_above_hull_meV_per_atom": 15, "magnetic_order": "ferromagnetic", "kind_of_order_is_decided_in_this_method": false}, "notes_on_the_results": {"notes": ["Within 1.5 eV of the Fermi level the density of states, per eV and atom and averaged over about 0.1 eV, is highest (1.03) at −0.30 eV. Within 1.5 eV of the Fermi level it is lowest (0.41) at the lower end of that range.", "The rest of the states lies in shells that aren't named, such as most elements' outer s, or in no orbital, as between the atoms. At the Fermi level it is so large that the named shells are a poor description. Most metals' empty p shells aren't projected on, so their neighbours' counts and shares take in part of that weight.", "The remaining notes are on the crystal's structure and ground state.", "The magnetic order is undecided, since the lowest states are too close to rank with confidence. DFT often gives a metal weak moments that the real one lacks, so this one's may not be real."]}, "run_times": {"this_property": ["Our DFT code, r²SCAN single point with density of states, 4 runs (6 atoms, 1,734-point k-mesh for the density of states, spin-polarised): from 20 s (243 k-points) to 42 s (980 k-points) on 16 vCPUs (AMD EPYC), summing to 1.9 min.", "Of these, the runs added for the analysis of the shells (methods run: r²SCAN) used 13 vCPU-minutes.", "Of these, the runs added for the analysis of the Fermi level (methods run: r²SCAN) used 17 vCPU-minutes.", "A calculation may also rest on runs that weren't added for it."]}}